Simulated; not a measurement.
{"formula": "Lu6IrO12", "space_group": "R-3", "property": "vacancy", "of": {"defect": "O vacancy", "site": ["O", "18f", 0.0311, 0.2217, 0.399], "charge": 0}, "method": {"name": "r²SCAN supercell, relaxed in a fixed cell", "program": "dft", "known_error": "In 25 pure metals the vacancy's energy was 0.3 eV from the measured one on average and up to 1.1 eV off, and O's in twelve oxides 0.8 eV and up to 1.9; no alloy or metallic compound was checked, and of magnetic compounds only two oxides, whose O vacancies were 0.3 and 0.9 eV too high."}, "notes": ["It is in an antiferromagnetic supercell of 114 atoms that repeats every 9.6 Å.", "In the compound the chemical potential of O is at most its element's, and wherever it is lower, the vacancy costs less by as much.", "Only the neutral defect was calculated, though in a crystal with a gap a charged one may cost less.", "An element's sites are numbered in the order in which the structure lists them.", "The values leave out spin–orbit coupling.", "The remaining notes are on the crystal's structure and ground state.", "With spin–orbit coupling a gap in r²SCAN is usually too narrow, so it needn't be nearer the real one than the gap without.", "The magnetic orders were compared without spin–orbit coupling, which is strong on Ir, and can change which is lowest.", "r²SCAN can choose the wrong magnetic order, or give one to a crystal that really has none."], "caution": "The crystal's structure or ground state is in some doubt; see the notes after the results.", "values": {"formation_energy_with_its_atom_put_in_its_element_eV": 2.46, "the_same_with_no_atom_moved_eV": 5.07, "element_as": "O₂ molecules", "change_of_net_moment_muB": null}, "structure": {"cell": {"a": 9.59, "c": 9.107}, "sites": [["Lu", "18f", 0.0408, 0.2541, 0.6431], ["Ir", "3a", 0, 0, 0], ["O", "18f", 0.0311, 0.2217, 0.399], ["O", "18f", 0.0381, 0.1879, 0.8871]], "relaxed_in": "r²SCAN", "starting_structure": "a guess, made by putting other elements into another crystal's structure, and relaxing or resizing it with learned potentials"}, "ground_state": {"method": "r²SCAN", "program": "dft", "energy_above_hull_meV_per_atom": 0, "magnetic_order": "antiferromagnetic"}, "notes_on_the_results": {"notes": ["Of the sites that DFT relaxed, the cheapest is O1.", "Relaxing moves the nearest atoms: 4 Lu by 0.10 to 0.38 Å outwards.", "It has a net moment of 0.97 μB. This cell's electrons don't divide between the spins in whole numbers, as a lone defect's would, so its moment is unsure. The crystal's gap in r²SCAN is 0.87 eV, and the vacancy leaves 1.0 electrons in it, about 0.3 eV above the valence band, and 2.0 electrons in levels about 0.1 eV under the conduction band. In so small a cell, the vacancy's energy can lie 0.5 eV from a lone one's.", "A learned potential (PET-OMat) gave DFT its first guesses, and found no other low minimum by pushing the atoms around this vacancy. From the undistorted crystal, DFT reached the same energy. Also relaxed: another O1, 0.05 eV higher (its largest move is Lu's 0.37 Å and its highest filled level lies about 0.8 eV above the valence band); a third O1, 0.06 eV higher (its largest move is Lu's 0.36 Å and its highest filled level lies about 0.8 eV above the valence band); O2, 0.47 eV higher (its largest move is O's 0.29 Å and its highest filled level lies about 0.7 eV above the valence band); another O2, 0.51 eV higher; a third O2, 0.53 eV higher.", "The remaining notes are on the crystal's structure and ground state.", "The ground state's band edges weren't searched for again with spin–orbit coupling, so its gap with that may be too wide.", "Without a U, the gap in r²SCAN of a compound with moments on an open d shell can be several times too narrow."]}, "run_times": {"this_property": ["The learned potential PET-OMat, relaxations of a supercell with a vacancy (113 atoms, 6 defect positions): 3.1 min on 16 vCPUs (AMD EPYC).", "r²SCAN relaxation in a fixed cell, 10 runs (12 k-points, spin-polarised): from 5.1 min (114 atoms, 5 steps) to 15 min (113 atoms, 11 steps) on 16 vCPUs (AMD EPYC), summing to 1.8 h.", "r²SCAN single point, 20 runs (spin-polarised): from 28 s (38 atoms, 36 k-points) to 13 min (113 atoms, 36 k-points) on 16 vCPUs (AMD EPYC), summing to 1.7 h.", "Together these used 57 vCPU-hours.", "Its runs, timed or not, include those on the perfect crystal, but not any shared ones behind its element's energy."]}}